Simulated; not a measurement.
{"subject": "Diffusion of one Ni adatom on monolayer WS₂ under 1.5% of biaxial tension", "series": ["Adatoms on monolayer WS₂ under 1.5% of biaxial tension, in which the adatom changes", "Ni adatoms on monolayer WS₂, under strain, in which the biaxial strain changes"], "substrate": "The cell has W₁₆S₃₂ and one adatom, in 12.87 × 12.87 Å at 60°, and is 18.6 Å high. The sheet is free-standing, with no atom held, and its unstrained r²SCAN+rVV10 lattice constant is 3.170 Å. The clean slab was relaxed in each semilocal method, also from one random shake, which found nothing lower by over 0.02 eV.", "method": {"r²SCAN+rVV10": "Plane-wave PAW in the DFT code, with a cutoff of 510 eV (the middle of a smooth one), 2 × 2 k-points centred on Γ, Gaussian smearing of 0.01 eV extrapolated to zero, and a dipole correction. Spin is collinear, with a free moment. Each site and saddle is converged to 0.03 eV/Å on DFT's own forces, and each saddle's DFT curvature along its path is negative or nearly zero, unless a doubt says otherwise. Forces had an SCF tolerance of 1e-6 eV an atom, which is looser than the default. Each energy had the default, and the program's search for lower electronic states.", "rev-vdW-DF2": "Converged in the same way at its own lattice constant (+0.1%), with a cutoff of 420 eV. Its points began at r²SCAN+rVV10's, and it had no search of its own for other sites or paths.", "PBEsol": "Converged in the same way at its own lattice constant (-0.8%), with a cutoff of 420 eV. Its points began at r²SCAN+rVV10's, and it had no search of its own for other sites or paths.", "HSE06+D3(BJ)": "Single points on r²SCAN+rVV10's structures, at 420 eV, with the search for lower electronic states. D3 has its published weights, under which its coefficients can jump along a path, so the barriers are HSE06's without it. Only each route's highest saddle was repeated.", "search": "The learned potential PET-OMat-S v1.0.0 and then PET-OMAD-S v1.0.0, corrected to this case's 11 r²SCAN+rVV10 points, proposed the structures. From 6 unlike places it found 2 sites and traced 2 paths between sites. Exchange with the surface's atoms isn't covered. Every energy here is DFT's, but which sites a saddle joins, and the stability of each point in other directions, rest on that corrected potential.", "left_out": "The energies have no zero-point or thermal part, and no spin–orbit coupling. The cell is neutral, and the surface has no defects but those named."}, "known_errors": ["Against 87 measured barriers on flat faces, mostly of metals, r²SCAN+rVV10's median error is 26% (0.08 eV), more often too high than too low, which misses our mark of 20%. Between cases that share an adatom or a substrate and differ by over 0.1 eV, it has the right order in 169 of 186 pairs, with a mean error of 47% of the mean difference. The measurements have errors too, and those of different laboratories sometimes differ severalfold. Only 9 of them aren't on metals (Ge(001), Si(001), TiO2(110), graphene), and there the median error is 31% (0.09 eV), or 26% in PBEsol.", "Against 26 measured adsorption energies of metal atoms, nearly all on metals, r²SCAN+rVV10's median error is 26% (0.53 eV; always guessing the measured median gives 15%), and it binds too strongly in 21. That misses our mark of 10%.", "A harder search from other starts, begun on another potential, was made for 10 random cases of this sort. It changed 1 of 8 barriers by over 0.03 eV (+0.03 eV), and 1 more had a value in only one of the searches. Rearranged structures are only met by chance, and it met one over 0.1 eV below the usual search's lowest in none of those cases. In one its lowest site was 0.4 eV (15%) higher.", "In 5 random cases on sheets, a wider cell changed barriers by a mean of 0.01 eV (2% of their mean size) and at most 0.02 eV, and adsorption energies by a mean of 0.03 eV (1% of their mean size) and at most 0.08 eV. In 1 case the larger cell gave no barrier."], "meanings": "An adsorption energy is from the clean slab and the free atom, and is negative where the atom binds. A barrier for hopping is the highest saddle on the lowest route that was found from the adatom's lowest site to a copy of it, less that site's energy. A structure counts as rearranged, and not as a site, if an atom of the slab has left its place, or if the adatom lies over 2 Å below where it would touch the slab from above (by covalent radii).", "doubts": ["Some of these results are doubtful; see the notes after them."], "energies_eV": {"barrier for hopping, in the easiest direction": {"r²SCAN+rVV10": 0.934, "rev-vdW-DF2": 0.847, "PBEsol": 0.929, "HSE06": 0.817}, "adsorption energy": {"r²SCAN+rVV10": -3.045, "rev-vdW-DF2": -3.224, "PBEsol": -3.855, "HSE06+D3(BJ)": -2.25}}, "agreement_between_methods": ["The barrier for hopping spans 0.117 eV among these 4 methods, or 13% of their mean size.", "The adsorption energy spans 1.605 eV among these 4 methods, or 52% of their mean size.", "They agree on the sign of each energy that more than one of them gives."], "beyond_DFT": "RPA single points on r²SCAN+rVV10's structures put the easiest hop's saddle +0.82 eV from the site. They take PBEsol's orbitals without spin, a cutoff of 570 eV, a screening cutoff of 300 eV and the same k-mesh, and their convergence in those wasn't tested.", "rates_per_second": {"about": "At 25, 100, 250 and 400 °C, for crossing one copy of that saddle from the site that its barrier counts from, by transition-state theory with no tunnelling or recrossing. Every method takes r²SCAN+rVV10's prefactors, which treat the adatom alone, on a held slab, as a quantum harmonic oscillator. The prefactors haven't been checked against measurements, and an error of 0.1 eV in a barrier changes a rate 49-fold at 25 °C and 5.6-fold at 400 °C.", "hopping, in the easiest direction": {"prefactor": "5.4e12, 5.3e12, 5.3e12, 5.3e12 (from vibrations of 6.0, 6.0 and 7.3 THz at the site, and 6.2 and 8.0 THz across the saddle)", "r²SCAN+rVV10": "8.8e-4, 1.3e0, 5.3e3, 5.4e5", "rev-vdW-DF2": "2.6e-2, 1.9e1, 3.7e4, 2.4e6", "PBEsol": "1.1e-3, 1.5e0, 5.9e3, 5.8e5", "HSE06": "8.3e-2, 4.9e1, 7.1e4, 4.0e6", "fastest_over_slowest": "95, 38, 13, 7.5"}}, "routes_in_r²SCAN+rVV10": {"barrier for hopping, in the easiest direction": "Routes of this height span the whole plane. On the corrected potential one of them has 2 moves, of 1.9 and 1.9 Å, and advances by (-1.6, -2.8) Å."}, "sites_and_saddles_in_r²SCAN+rVV10": {"lowest site": {"place": "the site above W", "nearest_neighbours_A": "3 S at 2.11, 1 W at 2.50", "height_over_the_clean_slab's_outermost_atom_A": 0.94, "most_displaced_atom_of_the_slab": "S, by 0.07 Å", "adatom's_Bader_charge_e": 0.38, "adatom's_Hirshfeld_moment_muB": 0.0, "highest_filled_and_lowest_empty_level_at_the_sampled_k_points_from_the_vacuum_eV": {"r²SCAN+rVV10": [-5.42, -3.73], "HSE06+D3(BJ)": [-5.68, -3.55]}, "atoms_around_the_adatom_A": "Ni 0.00 0.00 0.00; S 1.66 0.96 -0.89; S -1.66 0.96 -0.89; S 0.00 -1.91 -0.89; W 0.00 0.00 -2.50; S 3.22 -1.86 -0.93; S -3.22 -1.86 -0.93; S 0.00 3.72 -0.93; W 1.62 -2.79 -2.48; W 1.61 2.80 -2.48; W -3.23 -0.01 -2.48; W 3.23 -0.01 -2.48; W -1.62 -2.79 -2.48; W -1.61 2.80 -2.48"}, "saddle of the hop": {"energy_over_the_lowest_site_eV": 0.934, "place": "0.7 Å from a hexagon's centre", "nearest_neighbours_A": "2 S at 2.02, 1 S at 2.68, 1 W at 2.76", "height_over_the_clean_slab's_outermost_atom_A": 1.03, "most_displaced_atom_of_the_slab": "S, by 0.16 Å", "adatom's_Bader_charge_e": 0.38, "adatom's_Hirshfeld_moment_muB": 0.0, "highest_filled_and_lowest_empty_level_at_the_sampled_k_points_from_the_vacuum_eV": {"r²SCAN+rVV10": [-5.21, -3.77], "HSE06+D3(BJ)": [-5.61, -3.59]}, "adatom's_rough_share_of_the_motion_along_the_path": 0.93, "atoms_around_the_adatom_A": "Ni 0.00 0.00 0.00; S -1.06 -1.41 -0.98; S 0.69 1.63 -0.98; S 2.16 -1.25 -1.00; W -1.00 0.58 -2.51; S -2.64 1.52 -1.01; W 2.21 0.62 -2.57; W 0.57 -2.22 -2.57"}, "other site 1": {"energy_over_the_lowest_site_eV": 0.404, "place": "a hexagon's centre", "nearest_neighbours_A": "3 S at 2.06, 3 W at 2.77", "height_over_the_clean_slab's_outermost_atom_A": 0.54, "most_displaced_atom_of_the_slab": "S, by 0.18 Å", "adatom's_Bader_charge_e": 0.33, "adatom's_Hirshfeld_moment_muB": 0.0, "highest_filled_and_lowest_empty_level_at_the_sampled_k_points_from_the_vacuum_eV": {"r²SCAN+rVV10": [-5.6, -3.86]}, "atoms_around_the_adatom_A": "Ni 0.00 0.00 0.00; S 0.00 2.01 -0.44; S 1.74 -1.00 -0.44; S -1.74 -1.00 -0.44; W 1.63 0.94 -2.03; W 0.00 -1.88 -2.03; W -1.63 0.94 -2.03; S 3.25 1.87 -0.53; S -3.25 1.87 -0.53; S 0.00 -3.75 -0.53; S 0.00 1.84 -3.57; S 1.59 -0.92 -3.57; S -1.59 -0.92 -3.57"}}, "clean_surface": {"band_edges_on_a_Γ_centred_3x3_mesh_from_the_vacuum_eV": {"r²SCAN+rVV10": [-5.85, -4.26], "HSE06+D3(BJ)": [-6.06, -4.08]}, "the_same_at_the_k_points_of_the_adatom's_runs,_which_can_miss_the_edges": {"r²SCAN+rVV10": [-5.85, -3.97], "HSE06+D3(BJ)": [-6.06, -3.77]}}, "free_atom": {"moment_muB": {"r²SCAN+rVV10": 2.0, "rev-vdW-DF2": 2.0, "PBEsol": 2.0, "HSE06+D3(BJ)": 2.0}}, "notes_on_the_results": {"doubts": ["For the free atom, the program warned in rev-vdW-DF2 of unfinished search.", "For the lowest site, the program warned in HSE06+D3(BJ) that D3's coefficients switch near this geometry, which affects the adsorption energy."]}, "run_times": ["r²SCAN+rVV10 scan of a sheet's lattice constant in the DFT code (3 atoms): 13 s on 8 vCPUs (AMD EPYC).", "r²SCAN+rVV10 relaxation of a clean slab (48 atoms): 109 s on 16 vCPUs (AMD EPYC).", "search for sites and paths on the learned potential PET-OMat-S v1.0.0 (49 atoms): 48 s on 8 vCPUs (Intel Xeon).", "r²SCAN+rVV10 single points that steer the search in the DFT code, 2 runs (49 atoms): 16 to 18 s each on one H100.", "search for sites and paths on the learned potential PET-OMAD-S v1.0.0, corrected to the DFT points so far, 3 runs (49 atoms): 47 to 97 s each on 8 vCPUs (AMD EPYC, Intel Xeon).", "r²SCAN+rVV10 points that settle a minimum, and its search for lower states, in the DFT code, 2 runs (49 atoms): 30 to 35 s each on one H100.", "r²SCAN+rVV10 points that settle a saddle, and its search for lower states, in the DFT code (49 atoms): 35 s on one H100.", "r²SCAN+rVV10 single point of a clean slab, with the search for lower states, in the DFT code (48 atoms): 15 s on one H100.", "r²SCAN+rVV10 states of a free atom in the DFT code (1 atoms): 150 s on 8 vCPUs (AMD EPYC).", "r²SCAN+rVV10 single point of a clean slab, for its band edges, in the DFT code (48 atoms): 9 s on one H200.", "r²SCAN+rVV10 single points for the adatom's vibrations in the DFT code, 2 runs (49 atoms): 16 to 18 s each on one H100.", "rev-vdW-DF2 scan of a sheet's lattice constant in the DFT code (3 atoms): 23 s on 8 vCPUs (AMD EPYC).", "rev-vdW-DF2 relaxation of a clean slab, 2 runs (48 atoms): 16 to 61 s each on 16 vCPUs (AMD EPYC).", "rev-vdW-DF2 single point of a clean slab, with the search for lower states, in the DFT code (48 atoms): 30 s on 16 vCPUs (AMD EPYC).", "rev-vdW-DF2 states of a free atom in the DFT code (1 atoms): 288 s on 8 vCPUs (AMD EPYC).", "rev-vdW-DF2 points that settle a minimum, and its search for lower states, in the DFT code (49 atoms): 35 s on one H100.", "rev-vdW-DF2 points that settle a saddle, and its search for lower states, in the DFT code (49 atoms): 53 s on one H100.", "PBEsol scan of a sheet's lattice constant in the DFT code (3 atoms): 12 s on 8 vCPUs (AMD EPYC).", "PBEsol relaxation of a clean slab, 2 runs (48 atoms): 7 to 35 s each on 16 vCPUs (AMD EPYC).", "PBEsol single point of a clean slab, with the search for lower states, in the DFT code (48 atoms): 26 s on 16 vCPUs (AMD EPYC).", "PBEsol states of a free atom in the DFT code (1 atoms): 58 s on 8 vCPUs (AMD EPYC).", "PBEsol points that settle a minimum, and its search for lower states, in the DFT code (49 atoms): 26 s on one H100.", "PBEsol points that settle a saddle, and its search for lower states, in the DFT code (49 atoms): 25 s on one H100.", "HSE06+D3(BJ) single point of a clean slab, with the search for lower states, in the DFT code (48 atoms): 28 s on one H200.", "HSE06+D3(BJ) states of a free atom in the DFT code (1 atoms): 130 s on 8 vCPUs (AMD EPYC).", "HSE06+D3(BJ) single point of a clean slab, for its band edges, in the DFT code (48 atoms): 9 s on one H200.", "HSE06+D3(BJ) single points, with the search for lower states, in the DFT code (49 atoms): 46 s on one H100.", "RPA single points on PBEsol's orbitals in the DFT code (49 atoms): 4,105 s on one H100."]}